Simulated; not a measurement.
{"formula": "Ba2S3", "space_group": "I4_1md", "property": "Seebeck coefficient against doping and temperature", "of": {"carriers": "electrons"}, "method": {"name": "Boltzmann equation at a constant relaxation time, on HSE06's bands with spin–orbit coupling, as our own script fitted them to its levels and r²SCAN's", "program": "The DFT code and BoltzTraP2 26.3.1", "known_error": "In our only tests with gaps over 1 eV in r²SCAN, on three oxides and TiCoSb, whose gaps reach 2.2 eV, it fell short of all 14 measured coefficients, typically by a third. Our checks add no k-points between the lines that a note describes, so a value can occasionally be off by several times what they show, above all where many bands cross near an edge, as in a supercell."}, "notes": ["Each mass is that of one parabolic band with as many electrons and the same conductivity or Seebeck coefficient.", "While one sign of carrier conducts, the coefficient depends on how the relaxation time changes with energy, and not on its length. The second set of values has scattering in proportion to the density of states, which in doped crystals missed measurements by more, nearly always falling short, and sometimes had the wrong sign.", "The highest power factor is sought among the dopings of 10¹⁷ to 10²¹ per cm³ that give the coefficient the carriers' own sign, and leave the Fermi level within 0.5 eV of the gap.", "Doping only moves the Fermi level in the static crystal's bands, which is crude at 10²¹ per cm³. Phonon drag and polarons are left out, and whether the crystal can be so doped or so heated isn't calculated.", "The remaining notes are on the crystal's structure and ground state.", "The gap in r²SCAN+rVV10 is typically 20 to 30% too narrow, by our tests."], "caution": "Some of these results are doubtful; see the notes after them.", "structure": {"cell": {"a": 5.949, "c": 16.089}, "sites": [["Ba", "4a", 0, 0, 0], ["Ba", "4a", 0, 0, 0.4003], ["S", "4a", 0, 0, 0.1978], ["S", "8b", 0, 0.3227, 0.8376]], "relaxed_in": "r²SCAN+rVV10", "starting_structure": "a calculated one from the Materials Project"}, "values": {"net_doping_per_cm3": [1e+18, 1e+19, 1e+20, 1e+21], "seebeck_coefficient_microvolt_per_K": {"300 K": [-672, -474, -280, -102], "600 K": [-737, -539, -340, -141], "900 K": [-762, -564, -365, -162]}, "seebeck_coefficient_with_scattering_by_density_of_states_microvolt_per_K": {"300 K": [-629, -432, -245, -124], "600 K": [-750, -552, -356, -174], "900 K": [-793, -594, -396, -199]}, "seebeck_coefficient_by_axis_microvolt_per_K": {"a": {"300 K": [-674, -476, -281, -102], "600 K": [-738, -539, -341, -141], "900 K": [-763, -564, -366, -162]}, "c": {"300 K": [-569, -371, -176, null], "600 K": [null, null, null, null], "900 K": [null, null, null, null]}}, "conductivity_over_relaxation_time_1e18_per_ohm_m_s": {"300 K": [0.038, 0.38, 3.7, 35], "600 K": [0.036, 0.36, 3.6, 35], "900 K": [0.035, 0.35, 3.5, 34]}, "conductivity_over_relaxation_time_by_axis_1e18_per_ohm_m_s": {"a": {"300 K": [0.056, 0.56, 5.6, 53], "600 K": [0.053, 0.53, 5.3, 52], "900 K": [0.052, 0.52, 5.2, 51]}, "c": {"300 K": [0.0017, 0.016, 0.14, null], "600 K": [null, null, null, null], "900 K": [null, null, null, null]}}, "fermi_level_above_the_conduction_band_bottom_eV": {"300 K": [-0.13, -0.07, -0.01, 0.08], "600 K": [-0.32, -0.21, -0.08, 0.07], "900 K": [-0.53, -0.35, -0.16, 0.05]}, "conductivity_mass_in_electron_masses": {"300 K": [0.74, 0.74, 0.75, 0.8], "600 K": [0.79, 0.79, 0.79, 0.82], "900 K": [0.81, 0.81, 0.81, 0.83]}, "seebeck_mass_in_electron_masses": {"300 K": [4.0, 4.0, 4.0, 3.7], "600 K": [3.3, 3.3, 3.3, 2.8], "900 K": [2.7, 2.7, 2.6, 2.3]}, "highest_power_factor_over_relaxation_time_1e10_W_per_m_K2_s": {"300 K": 43, "600 K": 72, "900 K": 91}, "doping_at_that_power_factor_per_cm3": {"300 K": 5e+20, "600 K": 7e+20, "900 K": 8e+20}, "seebeck_coefficient_at_that_power_factor_microvolt_per_K": {"300 K": -154, "600 K": -178, "900 K": -183}, "gap_of_these_bands_eV": 2.57}, "ground_state": {"method": "r²SCAN+rVV10", "program": "dft", "energy_above_hull_meV_per_atom": 39, "magnetic_order": "none"}, "notes_on_the_results": {"notes": ["The bands are r²SCAN's, corrected by a fit to HSE06's own levels at 37 k-points. Near the edges the fit misses a point that is left out of it by about 1 meV, on average.", "The bands have a gap of 2.57 eV, against a gap of 1.84 eV in r²SCAN with spin–orbit coupling.", "Within 0.3 eV of their bottom, the conduction bands have minima at a point near k = (0.5, 0, 0) (4 valleys), at the zone-boundary point k = (0.5, 0.5, 0.5) (one valley, with one spin, 0.06 eV higher) and at the zone-boundary point k = (0.5, 0.5, 0.5) (one valley, 0.07 eV higher). Here k is in the reciprocal axes of the conventional cell. Valleys with a barrier of under 15 meV between them count as one. Where the coupling parts the spins, a valley that is named for a point may lie beside it. Where two bands cross, the interpolation can make the crossing look like a valley.", "The sums count the calculated bands' states within 1.2 eV of the band edges, with BoltzTraP2's limit on the Fermi function's argument (fd._FD_XMAX) set to 60. For the second set, our script finds the mean squared velocity at each energy in bins of 0.005 meV, on up to eight randomly shifted k-meshes.", "BoltzTraP2 interpolated the bands from 448 k-points that symmetry leaves distinct, and misses further points near the edges by about 1 meV. The crystal's lattice planes lie up to 8.0 Å apart, so each k-point near a band edge was put on a line of 12 across the zone, at right angles to those planes. As a check, the sums were repeated with lines of half as many, and with a Fourier series that is smoother from one line to the next, each time with other random shifts. That changes the given tables of Seebeck coefficients and conductivities by 4% or less, with a coefficient's size taken as at least 86 μV/K and at most 500. Any that it changes by over 5%, or doesn't give, is null, as is an axis's coefficient wherever its conductivity is. So is any mass or power factor that rests on one, or itself changes by over 10%, or whose best doping isn't settled. The values along an axis are null wherever it conducts under 2% as well as the best, since the fit's errors of a few meV can exceed the bands' own dispersion along it.", "The values without an axis are for grains of all orientations side by side. It can conduct under 5% as well along c as it does at best, so the coefficient there is of little use."]}, "run_times": {"this_property": ["r²SCAN single point, 2 runs (10 atoms): 10 s (32 k-points) and 14 s (147 k-points) on 4 vCPUs (AMD EPYC).", "r²SCAN single point with band energies, 3 runs (10 atoms, 32 k-points): from 14 s (bands at 10 k-points) to 24 s (bands at 40 k-points) on 4 vCPUs (AMD EPYC), summing to 61 s.", "r²SCAN+SOC single point with band energies, 5 runs (10 atoms, 32 k-points): from 15 s (bands at 20 k-points) to 75 s (bands at 123 k-points) on 16 vCPUs, summing to 4.3 min.", "r²SCAN+SOC single point with band energies (10 atoms, 32 k-points, bands at 6 k-points): 32 s on 4 vCPUs (AMD EPYC).", "Gaussian-process model of a hybrid's correction to the bands, 3 runs: 4 to 5 s each on 4 vCPUs (AMD EPYC), summing to 13 s.", "HSE06+SOC single point with band energies, 2 runs (10 atoms, 3×3×3 k-mesh, light settings): 4.2 min (bands at 13 k-points) and 5.2 min (bands at 18 k-points) on 16 vCPUs (AMD EPYC).", "BoltzTraP2, band interpolation and Boltzmann transport, 3 runs (10 atoms, 20 bands): from 19 s to 20 s (both of those: 448 irreducible k-points) on 4 vCPUs (AMD EPYC), summing to 59 s.", "BoltzTraP2, band interpolation and search for valleys (10 atoms, 20 bands, 331 irreducible k-points): 3 s on 4 vCPUs (AMD EPYC).", "Together these used 3.9 vCPU-hours."]}}